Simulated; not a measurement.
{"material": "amorphous Ba₂Ga₂O₅ on GaN", "family": "amorphous insulators on GaN and silicon carbide", "design": {"channel": "GaN", "host": "Ga", "guest": "Ba", "share": 0.5, "nitrogen": 0}, "what": "one periodic stack of amorphous Ba₂Ga₂O₅ and GaN(0001), with two interfaces", "formula": "Ba24Ga144H18N120O69", "method": "Quenched from the melt with the learned potential PET-MAD, and partly relaxed in r²SCAN with the channel's inner planes held. The barriers use this stack's line-up, HSE06 edges for the channel, and dielectric-dependent PBE0 edges for the vibrating glass. The channel is two mirrored halves, whose backs are capped with hydrogen and face each other across a gap.", "check_against_measurements": {"summary": "Barriers for holes were compared with 18 photoemission values from three groups, mostly of simple oxides on GaN. A change of insulator within one group's values was 0.63 eV off, against 1.03 eV for predicting no change, but among the metal oxides alone it was hardly better than predicting no change. Barriers for electrons failed the same check (1.6 eV off, no better than no change), and oxynitrides, the interface's own dipole and the other properties are unchecked.", "properties": {"barrier for holes": {"bar": "missed, with an error in a change of 0.63 eV, where 0.5 was allowed and predicting no change gives 1.03", "least_change_taken_as_resolved": "0.65 eV"}}, "failed": {"barrier for electrons": "an error in a change of 1.63 eV, against a bar of 0.50 and 1.60 for predicting no change"}}, "known_limit": "Against 12 measured cases on GaN and SiC, ten of this method's conduction edges were within about 0.8 eV, as often high as low. MgO's was about 3 eV too low, and that of an oxide of Al and Ti 1.5 eV too high. So a change in the barrier for electrons between insulators was no better than predicting none.", "caveats": ["By our own rule, a cell is partly crystallised if its cations' strongest Bragg peak is over half a perfect crystal's. Glassy ones have 0.15 to 0.4 of it, and some lie between.", "The hybrid's gaps of these glasses can miss those of real films by about 2 eV either way. Silica's is 9.9 eV against a measured 8.9 (Afanas'ev and Stesmans, 2000), and MgO's barriers on GaN are 2.3 eV for holes and 0.1 for electrons, against a measured 1.2 and 2.8 (Supardan and colleagues, 2019)."], "against_photoemission": "This very pair wasn't compared. In the check's Ga₂O₃ on GaN, the insulator's conduction edge over the channel's valence edge is 0.38 eV below one group's measured value, and the barrier for holes is within 0.1 eV of one group's measured value. This design may miss by another amount.", "quench_ps": 13.8, "partly_crystallised": false, "strongest_bragg_peak_of_the_cations": 0.165, "barriers_ev": {"electrons": 1.358, "holes": 0.605}, "r2scan_gap_at_one_k_point_ev": 1.054, "largest_force_left_ev_angstrom": 0.211, "structure_from_learned_potential": {"lattice_angstrom": [[9.567, 5.524, 0.0], [-9.567, 5.524, 0.0], [0.0, 0.0, 49.943]], "sites_fractional": [["Ga", 0.0024, 0.5009, 0.5623], ["Ga", 0.1703, 0.8341, 0.5639], ["Ga", 0.0021, 0.0044, 0.5615], ["Ga", 0.17, 0.337, 0.5636], ["Ga", 0.3355, 0.6678, 0.5597], ["Ga", 0.338, 0.1681, 0.5598], ["Ga", 0.5007, 0.4977, 0.5613], ["Ga", 0.6689, 0.8343, 0.5599], ["Ga", 0.5045, 0.9988, 0.5589], ["Ga", 0.6672, 0.3325, 0.5631], ["Ga", 0.8361, 0.6687, 0.5546], ["Ga", 0.8367, 0.1689, 0.5619], ["N", 0.1678, 0.6692, 0.5491], ["N", 0.3349, 0.9981, 0.5485], ["N", 0.1712, 0.1717, 0.5492], ["N", 0.3354, 0.5001, 0.5484], ["N", 0.5021, 0.832, 0.5474], ["N", 0.5044, 0.3348, 0.5485], ["N", 0.6683, 0.6672, 0.5482], ["N", 0.835, 0.0002, 0.5484], ["N", 0.6705, 0.1702, 0.5484], ["N", 0.8338, 0.4993, 0.5497], ["N", 0.0041, 0.8357, 0.549], ["N", 0.0029, 0.335, 0.5492], ["Ga", 0.1666, 0.6674, 0.51], ["Ga", 0.3331, 0.9993, 0.5096], ["Ga", 0.1675, 0.1685, 0.51], ["Ga", 0.3327, 0.499, 0.5097], ["Ga", 0.4999, 0.833, 0.5088], ["Ga", 0.5009, 0.3335, 0.5096], ["Ga", 0.6651, 0.6666, 0.5087], ["Ga", 0.8338, 0.0006, 0.5096], ["Ga", 0.6678, 0.1676, 0.5096], ["Ga", 0.8332, 0.4975, 0.5094], ["Ga", 0.0029, 0.8359, 0.5093], ["Ga", 0.0009, 0.3332, 0.5102], ["N", 0.0, 0.5, 0.497], ["N", 0.1667, 0.8333, 0.497], ["N", 0.0, 0.0, 0.497], ["N", 0.1667, 0.3333, 0.497], ["N", 0.3333, 0.6667, 0.497], ["N", 0.3333, 0.1667, 0.497], ["N", 0.5, 0.5, 0.497], ["N", 0.6667, 0.8333, 0.497], ["N", 0.5, 0.0, 0.497], ["N", 0.6667, 0.3333, 0.497], ["N", 0.8333, 0.6667, 0.497], ["N", 0.8333, 0.1667, 0.497], ["Ga", 0.0, 0.5, 0.4578], ["Ga", 0.1667, 0.8333, 0.4578], ["Ga", 0.0, 0.0, 0.4578], ["Ga", 0.1667, 0.3333, 0.4578], ["Ga", 0.3333, 0.6667, 0.4578], ["Ga", 0.3333, 0.1667, 0.4578], ["Ga", 0.5, 0.5, 0.4578], ["Ga", 0.6667, 0.8333, 0.4578], ["Ga", 0.5, 0.0, 0.4578], ["Ga", 0.6667, 0.3333, 0.4578], ["Ga", 0.8333, 0.6667, 0.4578], ["Ga", 0.8333, 0.1667, 0.4578], ["N", 0.1667, 0.6667, 0.445], ["N", 0.3333, 1.0, 0.445], ["N", 0.1667, 0.1667, 0.445], ["N", 0.3333, 0.5, 0.445], ["N", 0.5, 0.8333, 0.445], ["N", 0.5, 0.3333, 0.445], ["N", 0.6667, 0.6667, 0.445], ["N", 0.8333, 1.0, 0.445], ["N", 0.6667, 0.1667, 0.445], ["N", 0.8333, 0.5, 0.445], ["N", 0.0, 0.8333, 0.445], ["N", 1.0, 0.3333, 0.445], ["Ga", 0.1667, 0.6667, 0.4058], ["Ga", 0.3333, 1.0, 0.4058], ["Ga", 0.1667, 0.1667, 0.4058], ["Ga", 0.3333, 0.5, 0.4058], ["Ga", 0.5, 0.8333, 0.4058], ["Ga", 0.5, 0.3333, 0.4058], ["Ga", 0.6667, 0.6667, 0.4058], ["Ga", 0.8333, 1.0, 0.4058], ["Ga", 0.6667, 0.1667, 0.4058], ["Ga", 0.8333, 0.5, 0.4058], ["Ga", 0.0, 0.8333, 0.4058], ["Ga", 1.0, 0.3333, 0.4058], ["N", 0.0, 0.5, 0.393], ["N", 0.1667, 0.8333, 0.393], ["N", 0.0, 0.0, 0.393], ["N", 0.1667, 0.3333, 0.393], ["N", 0.3333, 0.6667, 0.393], ["N", 0.3333, 0.1667, 0.393], ["N", 0.5, 0.5, 0.393], ["N", 0.6667, 0.8333, 0.393], ["N", 0.5, 0.0, 0.393], ["N", 0.6667, 0.3333, 0.393], ["N", 0.8333, 0.6667, 0.393], ["N", 0.8333, 0.1667, 0.393], ["Ga", 0.0, 0.5, 0.3538], ["Ga", 0.1667, 0.8333, 0.3538], ["Ga", 0.0, 0.0, 0.3538], ["Ga", 0.1667, 0.3333, 0.3538], ["Ga", 0.3333, 0.6667, 0.3538], ["Ga", 0.3333, 0.1667, 0.3538], ["Ga", 0.5, 0.5, 0.3538], ["Ga", 0.6667, 0.8333, 0.3538], ["Ga", 0.5, 0.0, 0.3538], ["Ga", 0.6667, 0.3333, 0.3538], ["Ga", 0.8333, 0.6667, 0.3538], ["Ga", 0.8333, 0.1667, 0.3538], ["N", 0.1667, 0.6667, 0.341], ["N", 0.3333, 1.0, 0.341], ["N", 0.1667, 0.1667, 0.341], ["N", 0.3333, 0.5, 0.341], ["N", 0.5, 0.8333, 0.341], ["N", 0.5, 0.3333, 0.341], ["N", 0.6667, 0.6667, 0.341], ["N", 0.8333, 1.0, 0.341], ["N", 0.6667, 0.1667, 0.341], ["N", 0.8333, 0.5, 0.341], ["N", 0.0, 0.8333, 0.341], ["N", 1.0, 0.3333, 0.341], ["H", 0.3333, 1.0, 0.3205], ["H", 0.1667, 0.1667, 0.3205], ["H", 0.3333, 0.5, 0.3205], ["H", 0.5, 0.8333, 0.3205], ["H", 0.6667, 0.6667, 0.3205], ["H", 0.6667, 0.1667, 0.3205], ["H", 0.8333, 0.5, 0.3205], ["H", 0.0, 0.8333, 0.3205], ["H", 1.0, 0.3333, 0.3205], ["Ga", 0.9975, 0.5001, 0.9984], ["Ga", 0.1637, 0.8306, 0.0006], ["Ga", 0.9958, 0.9993, 0.0015], ["Ga", 0.1626, 0.333, 0.9979], ["Ga", 0.3283, 0.6624, 0.0013], ["Ga", 0.33, 0.1682, 0.9993], ["Ga", 0.4971, 0.4987, 0.001], ["Ga", 0.6598, 0.8287, 0.0023], ["Ga", 0.499, 0.0009, 0.9991], ["Ga", 0.663, 0.3324, 0.9984], ["Ga", 0.8295, 0.6655, 0.0018], ["Ga", 0.8309, 0.1679, 0.9992], ["N", 0.1621, 0.6641, 0.0131], ["N", 0.3317, 0.0009, 0.0119], ["N", 0.1621, 0.1664, 0.0124], ["N", 0.3285, 0.4961, 0.0133], ["N", 0.4957, 0.8332, 0.0133], ["N", 0.498, 0.3312, 0.0129], ["N", 0.6637, 0.6653, 0.0136], ["N", 0.828, 0.9985, 0.0129], ["N", 0.6644, 0.1668, 0.0121], ["N", 0.8305, 0.4988, 0.0126], ["N", 0.9968, 0.8329, 0.0134], ["N", 0.9978, 0.3336, 0.0117], ["Ga", 0.1656, 0.6658, 0.0519], ["Ga", 0.3336, 0.0006, 0.0514], ["Ga", 0.1668, 0.1675, 0.0516], ["Ga", 0.3323, 0.4989, 0.052], ["Ga", 0.4991, 0.8337, 0.0522], ["Ga", 0.5003, 0.3327, 0.0517], ["Ga", 0.6662, 0.6661, 0.0526], ["Ga", 0.8329, 0.0005, 0.0521], ["Ga", 0.6665, 0.1669, 0.0514], ["Ga", 0.8331, 0.499, 0.0517], ["Ga", 0.9999, 0.8334, 0.0523], ["Ga", 0.0004, 0.3337, 0.0512], ["N", 0.0, 0.5, 0.0648], ["N", 0.1667, 0.8333, 0.0648], ["N", 0.0, 0.0, 0.0648], ["N", 0.1667, 0.3333, 0.0648], ["N", 0.3333, 0.6667, 0.0648], ["N", 0.3333, 0.1667, 0.0648], ["N", 0.5, 0.5, 0.0648], ["N", 0.6667, 0.8333, 0.0648], ["N", 0.5, 0.0, 0.0648], ["N", 0.6667, 0.3333, 0.0648], ["N", 0.8333, 0.6667, 0.0648], ["N", 0.8333, 0.1667, 0.0648], ["Ga", 0.0, 0.5, 0.104], ["Ga", 0.1667, 0.8333, 0.104], ["Ga", 0.0, 0.0, 0.104], ["Ga", 0.1667, 0.3333, 0.104], ["Ga", 0.3333, 0.6667, 0.104], ["Ga", 0.3333, 0.1667, 0.104], ["Ga", 0.5, 0.5, 0.104], ["Ga", 0.6667, 0.8333, 0.104], ["Ga", 0.5, 0.0, 0.104], ["Ga", 0.6667, 0.3333, 0.104], ["Ga", 0.8333, 0.6667, 0.104], ["Ga", 0.8333, 0.1667, 0.104], ["N", 0.1667, 0.6667, 0.1168], ["N", 0.3333, 1.0, 0.1168], ["N", 0.1667, 0.1667, 0.1168], ["N", 0.3333, 0.5, 0.1168], ["N", 0.5, 0.8333, 0.1168], ["N", 0.5, 0.3333, 0.1168], ["N", 0.6667, 0.6667, 0.1168], ["N", 0.8333, 1.0, 0.1168], ["N", 0.6667, 0.1667, 0.1168], ["N", 0.8333, 0.5, 0.1168], ["N", 0.0, 0.8333, 0.1168], ["N", 1.0, 0.3333, 0.1168], ["Ga", 0.1667, 0.6667, 0.156], ["Ga", 0.3333, 1.0, 0.156], ["Ga", 0.1667, 0.1667, 0.156], ["Ga", 0.3333, 0.5, 0.156], ["Ga", 0.5, 0.8333, 0.156], ["Ga", 0.5, 0.3333, 0.156], ["Ga", 0.6667, 0.6667, 0.156], ["Ga", 0.8333, 1.0, 0.156], ["Ga", 0.6667, 0.1667, 0.156], ["Ga", 0.8333, 0.5, 0.156], ["Ga", 0.0, 0.8333, 0.156], ["Ga", 1.0, 0.3333, 0.156], ["N", 0.0, 0.5, 0.1688], ["N", 0.1667, 0.8333, 0.1688], ["N", 0.0, 0.0, 0.1688], ["N", 0.1667, 0.3333, 0.1688], ["N", 0.3333, 0.6667, 0.1688], ["N", 0.3333, 0.1667, 0.1688], ["N", 0.5, 0.5, 0.1688], ["N", 0.6667, 0.8333, 0.1688], ["N", 0.5, 0.0, 0.1688], ["N", 0.6667, 0.3333, 0.1688], ["N", 0.8333, 0.6667, 0.1688], ["N", 0.8333, 0.1667, 0.1688], ["Ga", 0.0, 0.5, 0.208], ["Ga", 0.1667, 0.8333, 0.208], ["Ga", 0.0, 0.0, 0.208], ["Ga", 0.1667, 0.3333, 0.208], ["Ga", 0.3333, 0.6667, 0.208], ["Ga", 0.3333, 0.1667, 0.208], ["Ga", 0.5, 0.5, 0.208], ["Ga", 0.6667, 0.8333, 0.208], ["Ga", 0.5, 0.0, 0.208], ["Ga", 0.6667, 0.3333, 0.208], ["Ga", 0.8333, 0.6667, 0.208], ["Ga", 0.8333, 0.1667, 0.208], ["N", 0.1667, 0.6667, 0.2208], ["N", 0.3333, 1.0, 0.2208], ["N", 0.1667, 0.1667, 0.2208], ["N", 0.3333, 0.5, 0.2208], ["N", 0.5, 0.8333, 0.2208], ["N", 0.5, 0.3333, 0.2208], ["N", 0.6667, 0.6667, 0.2208], ["N", 0.8333, 1.0, 0.2208], ["N", 0.6667, 0.1667, 0.2208], ["N", 0.8333, 0.5, 0.2208], ["N", 0.0, 0.8333, 0.2208], ["N", 1.0, 0.3333, 0.2208], ["H", 0.3333, 1.0, 0.2412], ["H", 0.1667, 0.1667, 0.2412], ["H", 0.3333, 0.5, 0.2412], ["H", 0.5, 0.8333, 0.2412], ["H", 0.6667, 0.6667, 0.2412], ["H", 0.6667, 0.1667, 0.2412], ["H", 0.8333, 0.5, 0.2412], ["H", 0.0, 0.8333, 0.2412], ["H", 1.0, 0.3333, 0.2412], ["O", 0.2555, 0.5555, 0.8566], ["O", 0.8335, 0.1488, 0.9624], ["O", 0.4809, 0.8896, 0.7417], ["Ga", 0.8926, 0.0294, 0.7251], ["Ba", 0.0452, 0.4196, 0.7124], ["Ga", 0.4831, 0.8227, 0.9514], ["O", 0.6024, 0.3229, 0.6752], ["O", 0.3593, 0.9996, 0.6977], ["Ba", 0.6135, 0.7341, 0.824], ["O", 0.268, 0.4035, 0.6805], ["O", 0.8027, 0.6551, 0.8132], ["O", 0.3039, 0.8451, 0.87], ["Ba", 0.0203, 0.17, 0.6381], ["Ba", 0.9139, 0.4621, 0.7866], ["O", 0.2786, 0.3124, 0.7622], ["O", 0.477, 0.6447, 0.7668], ["O", 0.0223, 0.0161, 0.5973], ["Ga", 0.3237, 0.4712, 0.7821], ["Ga", 0.3541, 0.0394, 0.8671], ["O", 0.1437, 0.8299, 0.9642], ["O", 0.9018, 0.1873, 0.7399], ["Ga", 0.9902, 0.8263, 0.9502], ["O", 0.0739, 0.6628, 0.8293], ["O", 0.7337, 0.8513, 0.7322], ["Ba", 0.9844, 0.7607, 0.7255], ["O", 0.6915, 0.9446, 0.7862], ["O", 0.2066, 0.0669, 0.8746], ["Ba", 0.076, 0.1468, 0.9138], ["Ba", 0.9333, 0.6974, 0.8771], ["Ba", 0.6362, 0.5182, 0.7703], ["O", 0.0116, 0.5125, 0.5986], ["O", 0.5472, 0.355, 0.7291], ["O", 0.7751, 0.6106, 0.6877], ["Ga", 0.3445, 0.3538, 0.9499], ["O", 0.1762, 0.3389, 0.9608], ["O", 0.6797, 0.3439, 0.9617], ["Ba", 0.0209, 0.3434, 0.8511], ["Ga", 0.173, 0.0133, 0.6115], ["Ba", 0.8413, 0.4547, 0.6417], ["O", 0.3398, 0.6638, 0.5971], ["O", 0.3245, 0.1866, 0.9624], ["O", 0.9643, 0.9731, 0.9635], ["Ba", 0.3681, 0.1971, 0.7972], ["Ga", 0.7838, 0.1159, 0.6751], ["Ba", 0.175, 0.5294, 0.9258], ["O", 0.4411, 0.4633, 0.8085], ["O", 0.8927, 0.0436, 0.6881], ["O", 0.1761, 0.5697, 0.6469], ["O", 0.8313, 0.6676, 0.9633], ["Ga", 0.256, 0.7085, 0.842], ["O", 0.4735, 0.6131, 0.6455], ["O", 0.6546, 0.3184, 0.6001], ["O", 0.4549, 0.7815, 0.9153], ["Ga", 0.4795, 0.8946, 0.8871], ["Ga", 0.5101, 0.1482, 0.6104], ["O", 0.3345, 0.6705, 0.9649], ["O", 0.1852, 0.7109, 0.7193], ["Ba", 0.6017, 0.0591, 0.8219], ["O", 0.7149, 0.7281, 0.8748], ["O", 0.1947, 0.071, 0.6455], ["O", 0.1558, 0.4705, 0.783], ["O", 0.5248, 0.0008, 0.5962], ["Ga", 0.808, 0.9824, 0.9517], ["Ga", 0.3676, 0.8403, 0.7117], ["O", 0.0179, 0.7198, 0.7742], ["Ba", 0.2663, 0.7372, 0.7741], ["Ga", 0.6949, 0.4432, 0.7059], ["Ga", 0.8311, 0.506, 0.9497], ["Ba", 0.4152, 0.3465, 0.6422], ["O", 0.8984, 0.2965, 0.6654], ["O", 0.9934, 0.3155, 0.8978], ["O", 0.8403, 0.4527, 0.7275], ["O", 0.4416, 0.1487, 0.8393], ["Ga", 0.7697, 0.9119, 0.8804], ["Ga", 0.3212, 0.5774, 0.668], ["Ga", 0.0895, 0.0558, 0.8461], ["O", 0.4981, 0.5003, 0.9647], ["O", 0.5013, 0.9896, 0.9615], ["O", 0.6484, 0.8249, 0.9635], ["Ba", 0.2869, 0.2266, 0.7159], ["O", 0.8318, 0.1496, 0.598], ["O", 0.3525, 0.1563, 0.597], ["O", 0.5153, 0.5142, 0.5973], ["O", 0.047, 0.0225, 0.7365], ["O", 0.4941, 0.0702, 0.8931], ["O", 0.7211, 0.9883, 0.6462], ["O", 0.1636, 0.2298, 0.8308], ["O", 0.65, 0.2797, 0.7888], ["Ba", 0.2581, 0.8466, 0.6519], ["O", 0.4069, 0.7527, 0.6836], ["O", 0.0803, 0.9486, 0.8166], ["O", 0.7901, 0.9793, 0.9152], ["O", 0.9865, 0.5025, 0.9614], ["O", 0.1704, 0.8525, 0.6005], ["Ba", 0.7453, 0.2244, 0.9207], ["O", 0.3524, 0.3806, 0.9133], ["Ga", 0.6808, 0.9976, 0.612], ["Ba", 0.6702, 0.7757, 0.6818], ["Ba", 0.0167, 0.1292, 0.7812], ["Ga", 0.6008, 0.8322, 0.7575], ["O", 0.6255, 0.9304, 0.8648], ["Ba", 0.3757, 0.3945, 0.86], ["Ga", 0.169, 0.5188, 0.612], ["O", 0.1771, 0.3629, 0.6005], ["O", 0.9271, 0.0345, 0.8611], ["Ga", 0.4965, 0.6579, 0.6106], ["O", 0.0203, 0.8674, 0.9154], ["O", 0.396, 0.8095, 0.8179], ["O", 0.8115, 0.5142, 0.9135], ["Ba", 0.3138, 0.0081, 0.932], ["Ba", 0.6566, 0.1688, 0.7444], ["O", 0.646, 0.8248, 0.5972], ["Ga", 0.9912, 0.7586, 0.8092], ["Ba", 0.6267, 0.6253, 0.9237], ["O", 0.6355, 0.0795, 0.695], ["Ga", 0.5198, 0.1324, 0.6799], ["O", 0.4777, 0.0863, 0.644]]}, "structure_after_r2scan": {"lattice_angstrom": [[9.567, 5.524, 0.0], [-9.567, 5.524, 0.0], [0.0, 0.0, 49.943]], "sites_fractional": [["Ga", 0.0017, 0.4991, 0.5632], ["Ga", 0.1704, 0.832, 0.5639], ["Ga", 0.0011, 0.0017, 0.5617], ["Ga", 0.1693, 0.3354, 0.5643], ["Ga", 0.3352, 0.6659, 0.5607], ["Ga", 0.337, 0.1663, 0.5604], ["Ga", 0.5003, 0.4954, 0.5617], ["Ga", 0.6685, 0.8322, 0.5603], ["Ga", 0.5034, 0.9966, 0.5595], ["Ga", 0.6659, 0.3299, 0.5634], ["Ga", 0.8359, 0.6674, 0.555], ["Ga", 0.8358, 0.1667, 0.5625], ["N", 0.1676, 0.6666, 0.5495], ["N", 0.335, 0.9972, 0.5487], ["N", 0.1704, 0.17, 0.5495], ["N", 0.3349, 0.4985, 0.5488], ["N", 0.5013, 0.8302, 0.5478], ["N", 0.5034, 0.3325, 0.5487], ["N", 0.6677, 0.6653, 0.5483], ["N", 0.8344, 0.9984, 0.5486], ["N", 0.6698, 0.1678, 0.5487], ["N", 0.8333, 0.4974, 0.55], ["N", 0.0043, 0.834, 0.549], ["N", 0.0022, 0.3334, 0.5497], ["Ga", 0.1668, 0.6671, 0.5103], ["Ga", 0.3333, 0.9993, 0.5098], ["Ga", 0.1675, 0.1686, 0.5103], ["Ga", 0.3326, 0.4989, 0.5101], ["Ga", 0.4996, 0.8327, 0.5091], ["Ga", 0.5007, 0.3332, 0.5098], ["Ga", 0.665, 0.6664, 0.5089], ["Ga", 0.8337, 0.0005, 0.5098], ["Ga", 0.6677, 0.1672, 0.5099], ["Ga", 0.8332, 0.4972, 0.5096], ["Ga", 0.0028, 0.8356, 0.5094], ["Ga", 0.0008, 0.333, 0.5106], ["N", 0.0, 0.5, 0.497], ["N", 0.1667, 0.8333, 0.497], ["N", 0.0, 0.0, 0.497], ["N", 0.1667, 0.3333, 0.497], ["N", 0.3333, 0.6667, 0.497], ["N", 0.3333, 0.1667, 0.497], ["N", 0.5, 0.5, 0.497], ["N", 0.6667, 0.8333, 0.497], ["N", 0.5, 0.0, 0.497], ["N", 0.6667, 0.3333, 0.497], ["N", 0.8333, 0.6667, 0.497], ["N", 0.8333, 0.1667, 0.497], ["Ga", 0.0, 0.5, 0.4578], ["Ga", 0.1667, 0.8333, 0.4578], ["Ga", 0.0, 0.0, 0.4578], ["Ga", 0.1667, 0.3333, 0.4578], ["Ga", 0.3333, 0.6667, 0.4578], ["Ga", 0.3333, 0.1667, 0.4578], ["Ga", 0.5, 0.5, 0.4578], ["Ga", 0.6667, 0.8333, 0.4578], ["Ga", 0.5, 0.0, 0.4578], ["Ga", 0.6667, 0.3333, 0.4578], ["Ga", 0.8333, 0.6667, 0.4578], ["Ga", 0.8333, 0.1667, 0.4578], ["N", 0.1667, 0.6667, 0.445], ["N", 0.3333, 1.0, 0.445], ["N", 0.1667, 0.1667, 0.445], ["N", 0.3333, 0.5, 0.445], ["N", 0.5, 0.8333, 0.445], ["N", 0.5, 0.3333, 0.445], ["N", 0.6667, 0.6667, 0.445], ["N", 0.8333, 1.0, 0.445], ["N", 0.6667, 0.1667, 0.445], ["N", 0.8333, 0.5, 0.445], ["N", 0.0, 0.8333, 0.445], ["N", 1.0, 0.3333, 0.445], ["Ga", 0.1667, 0.6667, 0.4058], ["Ga", 0.3333, 1.0, 0.4058], ["Ga", 0.1667, 0.1667, 0.4058], ["Ga", 0.3333, 0.5, 0.4058], ["Ga", 0.5, 0.8333, 0.4058], ["Ga", 0.5, 0.3333, 0.4058], ["Ga", 0.6667, 0.6667, 0.4058], ["Ga", 0.8333, 1.0, 0.4058], ["Ga", 0.6667, 0.1667, 0.4058], ["Ga", 0.8333, 0.5, 0.4058], ["Ga", 0.0, 0.8333, 0.4058], ["Ga", 1.0, 0.3333, 0.4058], ["N", 0.0, 0.5, 0.393], ["N", 0.1667, 0.8333, 0.393], ["N", 0.0, 0.0, 0.393], ["N", 0.1667, 0.3333, 0.393], ["N", 0.3333, 0.6667, 0.393], ["N", 0.3333, 0.1667, 0.393], ["N", 0.5, 0.5, 0.393], ["N", 0.6667, 0.8333, 0.393], ["N", 0.5, 0.0, 0.393], ["N", 0.6667, 0.3333, 0.393], ["N", 0.8333, 0.6667, 0.393], ["N", 0.8333, 0.1667, 0.393], ["Ga", 0.0, 0.5, 0.3538], ["Ga", 0.1667, 0.8333, 0.3538], ["Ga", 0.0, 0.0, 0.3538], ["Ga", 0.1667, 0.3333, 0.3538], ["Ga", 0.3333, 0.6667, 0.3538], ["Ga", 0.3333, 0.1667, 0.3538], ["Ga", 0.5, 0.5, 0.3538], ["Ga", 0.6667, 0.8333, 0.3538], ["Ga", 0.5, 0.0, 0.3538], ["Ga", 0.6667, 0.3333, 0.3538], ["Ga", 0.8333, 0.6667, 0.3538], ["Ga", 0.8333, 0.1667, 0.3538], ["N", 0.1667, 0.6667, 0.341], ["N", 0.3333, 1.0, 0.341], ["N", 0.1667, 0.1667, 0.341], ["N", 0.3333, 0.5, 0.341], ["N", 0.5, 0.8333, 0.341], ["N", 0.5, 0.3333, 0.341], ["N", 0.6667, 0.6667, 0.341], ["N", 0.8333, 1.0, 0.341], ["N", 0.6667, 0.1667, 0.341], ["N", 0.8333, 0.5, 0.341], ["N", 0.0, 0.8333, 0.341], ["N", 1.0, 0.3333, 0.341], ["H", 0.3333, 1.0, 0.3205], ["H", 0.1667, 0.1667, 0.3205], ["H", 0.3333, 0.5, 0.3205], ["H", 0.5, 0.8333, 0.3205], ["H", 0.6667, 0.6667, 0.3205], ["H", 0.6667, 0.1667, 0.3205], ["H", 0.8333, 0.5, 0.3205], ["H", 0.0, 0.8333, 0.3205], ["H", 1.0, 0.3333, 0.3205], ["Ga", 0.9988, 0.5012, 0.9987], ["Ga", 0.1656, 0.8325, 0.0005], ["Ga", 0.9977, 0.0006, 0.0013], ["Ga", 0.1641, 0.3341, 0.9981], ["Ga", 0.3308, 0.6641, 0.0014], ["Ga", 0.3312, 0.1683, 0.9995], ["Ga", 0.4974, 0.4987, 0.0015], ["Ga", 0.6622, 0.831, 0.0021], ["Ga", 0.4998, 0.002, 0.9996], ["Ga", 0.6646, 0.3338, 0.9983], ["Ga", 0.8317, 0.6673, 0.0017], ["Ga", 0.8319, 0.1692, 0.999], ["N", 0.164, 0.6657, 0.013], ["N", 0.3327, 0.0017, 0.0123], ["N", 0.1636, 0.1674, 0.0125], ["N", 0.3294, 0.4972, 0.0136], ["N", 0.4981, 0.8345, 0.0135], ["N", 0.4993, 0.3316, 0.0131], ["N", 0.6653, 0.6667, 0.0134], ["N", 0.8301, 0.0003, 0.0129], ["N", 0.6659, 0.1682, 0.0122], ["N", 0.8321, 0.5005, 0.0128], ["N", 0.9985, 0.8344, 0.0134], ["N", 0.9989, 0.3345, 0.0119], ["Ga", 0.1657, 0.6661, 0.0518], ["Ga", 0.3337, 0.0007, 0.0515], ["Ga", 0.1668, 0.1677, 0.0516], ["Ga", 0.3321, 0.499, 0.052], ["Ga", 0.4994, 0.8338, 0.0522], ["Ga", 0.5004, 0.3326, 0.0517], ["Ga", 0.6665, 0.6664, 0.0524], ["Ga", 0.8331, 0.0008, 0.052], ["Ga", 0.6667, 0.1672, 0.0513], ["Ga", 0.8332, 0.4993, 0.0516], ["Ga", 0.0001, 0.8336, 0.0522], ["Ga", 0.0004, 0.3338, 0.0511], ["N", 0.0, 0.5, 0.0648], ["N", 0.1667, 0.8333, 0.0648], ["N", 0.0, 0.0, 0.0648], ["N", 0.1667, 0.3333, 0.0648], ["N", 0.3333, 0.6667, 0.0648], ["N", 0.3333, 0.1667, 0.0648], ["N", 0.5, 0.5, 0.0648], ["N", 0.6667, 0.8333, 0.0648], ["N", 0.5, 0.0, 0.0648], ["N", 0.6667, 0.3333, 0.0648], ["N", 0.8333, 0.6667, 0.0648], ["N", 0.8333, 0.1667, 0.0648], ["Ga", 0.0, 0.5, 0.104], ["Ga", 0.1667, 0.8333, 0.104], ["Ga", 0.0, 0.0, 0.104], ["Ga", 0.1667, 0.3333, 0.104], ["Ga", 0.3333, 0.6667, 0.104], ["Ga", 0.3333, 0.1667, 0.104], ["Ga", 0.5, 0.5, 0.104], ["Ga", 0.6667, 0.8333, 0.104], ["Ga", 0.5, 0.0, 0.104], ["Ga", 0.6667, 0.3333, 0.104], ["Ga", 0.8333, 0.6667, 0.104], ["Ga", 0.8333, 0.1667, 0.104], ["N", 0.1667, 0.6667, 0.1168], ["N", 0.3333, 1.0, 0.1168], ["N", 0.1667, 0.1667, 0.1168], ["N", 0.3333, 0.5, 0.1168], ["N", 0.5, 0.8333, 0.1168], ["N", 0.5, 0.3333, 0.1168], ["N", 0.6667, 0.6667, 0.1168], ["N", 0.8333, 1.0, 0.1168], ["N", 0.6667, 0.1667, 0.1168], ["N", 0.8333, 0.5, 0.1168], ["N", 0.0, 0.8333, 0.1168], ["N", 1.0, 0.3333, 0.1168], ["Ga", 0.1667, 0.6667, 0.156], ["Ga", 0.3333, 1.0, 0.156], ["Ga", 0.1667, 0.1667, 0.156], ["Ga", 0.3333, 0.5, 0.156], ["Ga", 0.5, 0.8333, 0.156], ["Ga", 0.5, 0.3333, 0.156], ["Ga", 0.6667, 0.6667, 0.156], ["Ga", 0.8333, 1.0, 0.156], ["Ga", 0.6667, 0.1667, 0.156], ["Ga", 0.8333, 0.5, 0.156], ["Ga", 0.0, 0.8333, 0.156], ["Ga", 1.0, 0.3333, 0.156], ["N", 0.0, 0.5, 0.1688], ["N", 0.1667, 0.8333, 0.1688], ["N", 0.0, 0.0, 0.1688], ["N", 0.1667, 0.3333, 0.1688], ["N", 0.3333, 0.6667, 0.1688], ["N", 0.3333, 0.1667, 0.1688], ["N", 0.5, 0.5, 0.1688], ["N", 0.6667, 0.8333, 0.1688], ["N", 0.5, 0.0, 0.1688], ["N", 0.6667, 0.3333, 0.1688], ["N", 0.8333, 0.6667, 0.1688], ["N", 0.8333, 0.1667, 0.1688], ["Ga", 0.0, 0.5, 0.208], ["Ga", 0.1667, 0.8333, 0.208], ["Ga", 0.0, 0.0, 0.208], ["Ga", 0.1667, 0.3333, 0.208], ["Ga", 0.3333, 0.6667, 0.208], ["Ga", 0.3333, 0.1667, 0.208], ["Ga", 0.5, 0.5, 0.208], ["Ga", 0.6667, 0.8333, 0.208], ["Ga", 0.5, 0.0, 0.208], ["Ga", 0.6667, 0.3333, 0.208], ["Ga", 0.8333, 0.6667, 0.208], ["Ga", 0.8333, 0.1667, 0.208], ["N", 0.1667, 0.6667, 0.2208], ["N", 0.3333, 1.0, 0.2208], ["N", 0.1667, 0.1667, 0.2208], ["N", 0.3333, 0.5, 0.2208], ["N", 0.5, 0.8333, 0.2208], ["N", 0.5, 0.3333, 0.2208], ["N", 0.6667, 0.6667, 0.2208], ["N", 0.8333, 1.0, 0.2208], ["N", 0.6667, 0.1667, 0.2208], ["N", 0.8333, 0.5, 0.2208], ["N", 0.0, 0.8333, 0.2208], ["N", 1.0, 0.3333, 0.2208], ["H", 0.3333, 1.0, 0.2412], ["H", 0.1667, 0.1667, 0.2412], ["H", 0.3333, 0.5, 0.2412], ["H", 0.5, 0.8333, 0.2412], ["H", 0.6667, 0.6667, 0.2412], ["H", 0.6667, 0.1667, 0.2412], ["H", 0.8333, 0.5, 0.2412], ["H", 0.0, 0.8333, 0.2412], ["H", 1.0, 0.3333, 0.2412], ["O", 0.3397, 0.6362, 0.8464], ["O", 0.8354, 0.1519, 0.9623], ["O", 0.4864, 0.8788, 0.7424], ["Ga", 0.9058, 0.0393, 0.726], ["Ba", 0.0434, 0.4083, 0.7047], ["Ga", 0.488, 0.8283, 0.9515], ["O", 0.5846, 0.3175, 0.6783], ["O", 0.3572, 0.9877, 0.6989], ["Ba", 0.6121, 0.7353, 0.8263], ["O", 0.2754, 0.4035, 0.6815], ["O", 0.8249, 0.6801, 0.8204], ["O", 0.3325, 0.8768, 0.8704], ["Ba", 0.0142, 0.1587, 0.6377], ["Ba", 0.9536, 0.4437, 0.772], ["O", 0.2944, 0.298, 0.7673], ["O", 0.4931, 0.6485, 0.7724], ["O", 0.0172, 0.0052, 0.5976], ["Ga", 0.3498, 0.4623, 0.7861], ["Ga", 0.3957, 0.0717, 0.8679], ["O", 0.1498, 0.8369, 0.9643], ["O", 0.9203, 0.2003, 0.7412], ["Ga", 0.9963, 0.8309, 0.9494], ["O", 0.0999, 0.6819, 0.8313], ["O", 0.7478, 0.8608, 0.7336], ["Ba", 0.9941, 0.7652, 0.727], ["O", 0.7009, 0.9515, 0.7874], ["O", 0.2412, 0.0899, 0.8744], ["Ba", 0.0838, 0.1528, 0.9093], ["Ba", 0.9286, 0.7021, 0.8753], ["Ba", 0.6729, 0.5071, 0.7805], ["O", 0.0097, 0.5098, 0.5997], ["O", 0.5648, 0.357, 0.7344], ["O", 0.7779, 0.607, 0.6891], ["Ga", 0.3433, 0.3487, 0.95], ["O", 0.1777, 0.3401, 0.9611], ["O", 0.684, 0.3478, 0.9619], ["Ba", 0.1012, 0.4239, 0.845], ["Ga", 0.1697, 0.0052, 0.6116], ["Ba", 0.8242, 0.4474, 0.642], ["O", 0.3393, 0.6584, 0.5982], ["O", 0.3241, 0.1823, 0.9627], ["O", 0.9666, 0.9741, 0.9636], ["Ba", 0.3612, 0.1548, 0.8005], ["Ga", 0.7772, 0.1106, 0.6742], ["Ba", 0.1796, 0.5309, 0.9272], ["O", 0.4686, 0.4559, 0.8117], ["O", 0.8948, 0.0528, 0.6889], ["O", 0.1789, 0.5635, 0.6482], ["O", 0.838, 0.6715, 0.9634], ["Ga", 0.2927, 0.7713, 0.839], ["O", 0.4818, 0.6116, 0.6462], ["O", 0.6507, 0.3138, 0.6004], ["O", 0.4596, 0.79, 0.9155], ["Ga", 0.5016, 0.9084, 0.8876], ["Ga", 0.5066, 0.1435, 0.6108], ["O", 0.3427, 0.6732, 0.9652], ["O", 0.1885, 0.6987, 0.7224], ["Ba", 0.6501, 0.0974, 0.8233], ["O", 0.6978, 0.7133, 0.8775], ["O", 0.1869, 0.0554, 0.646], ["O", 0.1833, 0.4622, 0.7896], ["O", 0.5213, 0.9959, 0.5968], ["Ga", 0.8148, 0.9882, 0.951], ["Ga", 0.3679, 0.83, 0.7131], ["O", 0.0154, 0.7044, 0.7755], ["Ba", 0.282, 0.7283, 0.7756], ["Ga", 0.6969, 0.4403, 0.708], ["Ga", 0.8345, 0.5087, 0.9496], ["Ba", 0.4082, 0.3371, 0.6433], ["O", 0.8891, 0.2881, 0.6621], ["O", 0.0222, 0.3382, 0.8929], ["O", 0.8505, 0.4427, 0.7245], ["O", 0.4915, 0.2025, 0.843], ["Ga", 0.7738, 0.9019, 0.8815], ["Ga", 0.33, 0.5764, 0.6681], ["Ga", 0.1083, 0.0568, 0.8468], ["O", 0.4946, 0.4955, 0.9654], ["O", 0.4983, 0.9897, 0.9625], ["O", 0.6539, 0.8317, 0.9636], ["Ba", 0.3076, 0.2402, 0.7198], ["O", 0.8284, 0.1433, 0.5985], ["O", 0.3489, 0.1517, 0.5977], ["O", 0.5159, 0.5094, 0.5978], ["O", 0.0584, 0.0279, 0.737], ["O", 0.5258, 0.0886, 0.8947], ["O", 0.7133, 0.9773, 0.6467], ["O", 0.1742, 0.2316, 0.8327], ["O", 0.7169, 0.2961, 0.7897], ["Ba", 0.2595, 0.8422, 0.6522], ["O", 0.4096, 0.7488, 0.6843], ["O", 0.1063, 0.9547, 0.8166], ["O", 0.8002, 0.9878, 0.9147], ["O", 0.9897, 0.5045, 0.9617], ["O", 0.173, 0.8482, 0.6004], ["Ba", 0.774, 0.2438, 0.918], ["O", 0.3586, 0.3799, 0.9137], ["Ga", 0.677, 0.9911, 0.6124], ["Ba", 0.6759, 0.7745, 0.6841], ["Ba", 0.0312, 0.1342, 0.7835], ["Ga", 0.6139, 0.8309, 0.7596], ["O", 0.6439, 0.9388, 0.8648], ["Ba", 0.4172, 0.387, 0.8617], ["Ga", 0.1666, 0.5144, 0.613], ["O", 0.1742, 0.3579, 0.6013], ["O", 0.9426, 0.9892, 0.8643], ["Ga", 0.498, 0.653, 0.6111], ["O", 0.03, 0.8712, 0.9149], ["O", 0.3987, 0.9029, 0.8133], ["O", 0.8163, 0.5166, 0.9136], ["Ba", 0.3207, 0.0103, 0.9308], ["Ba", 0.6596, 0.156, 0.7457], ["O", 0.6456, 0.8203, 0.5975], ["Ga", 0.0064, 0.7582, 0.8103], ["Ba", 0.6263, 0.6212, 0.9254], ["O", 0.639, 0.0856, 0.6959], ["Ga", 0.5142, 0.1276, 0.6812], ["O", 0.4788, 0.0877, 0.6449]]}, "definitions": "The barrier for holes is the channel's valence edge less the insulator's, and that for electrons is the insulator's conduction edge less the channel's. By our own rule, the glass's valence edge passes over one filled level for every 20 anions, which in oxides usually puts it 0.2 to 0.7 eV under the highest, and with nitrogen can put it further. Its conduction edge passes over up to as many empty levels that are spread over fewer than ten atoms.", "run_times": ["r²SCAN and HSE06 on the channel's crystal (4 atoms): 11 s on 16 vCPUs (Intel Xeon).", "melt, quench and vibrations of the glass with PET-MAD, 6 runs (108 atoms): 1,733 to 1,853 s each on 4 vCPUs (AMD EPYC).", "r²SCAN relaxation of the glass in the DFT code, 6 runs (108 atoms): 305 to 753 s each on 16 vCPUs (AMD EPYC, Intel Xeon).", "levels of the glass in the DFT code, once with HSE06 and twice with dielectric-dependent PBE0, 6 runs (108 atoms): 420 to 962 s each on 16 vCPUs (AMD EPYC, Intel Xeon).", "melt and quench of the insulator on the channel with PET-MAD, 10 runs (285 atoms): 1,143 to 1,319 s each on 16 vCPUs (AMD EPYC).", "r²SCAN relaxation of the stack in the DFT code, 10 runs (375 atoms): 440 to 1,675 s each on 16 vCPUs (Intel Xeon)."]}